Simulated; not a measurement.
{"series": "The ions of MCpMe(CO)2, in the gas", "what_changes": "the central atom, M", "about": "These values are gathered from the members' own records, and the series may have further members that aren't given here. A pair of members is compared in the methods that have both. The methods disagree on it if two put it in opposite orders, each by more than any stated margin, and it's otherwise too close to tell if one is within that margin. Signs are counted likewise. A percentage is null where the mean size is within the margin. Agreement between methods doesn't show that they're right.", "quantities": [{"quantity": "the vertical ionisation energy, in eV", "methods_and_checks": ["Single points in PySCF, in a triple-zeta basis with diffuse functions (quadruple zeta for CCSD(T)), on ωB97X-D3(BJ) structures, with a shared spin–orbit shift and, unless the value is vertical, zero-point energy. A member may never have been made. The check that follows covers only the members that are marked as within it. On 24 measured vertical ionisation energies of transition metals' compounds (d⁰ and d¹⁰ halides and oxides, metallocenes and two carbonyls), ωB97M-V is off by a mean of 0.22 eV (2.3%), which passes the limit of 5% that was set beforehand, as do its trends."], "members": [{"member": "FeCpMe(CO)2", "note": "In the reference determinant of B2GP-PLYP-D3(BJ), FeCpMe(CO)2⁺ at the neutral's structure is a mixture of spins (⟨S²⟩ is 0.93, against 0.75 for a pure doublet), which makes B2GP-PLYP-D3(BJ) less sure.", "ωB97M-V": 7.57, "PBE0-D3(BJ)": 7.52, "r²SCAN-D4": 7.69, "B2GP-PLYP-D3(BJ)": 7.95}, {"member": "RuCpMe(CO)2", "note": "In B2GP-PLYP-D3(BJ), RuCpMe(CO)2⁺ at the neutral's structure slid away from the electronic state that it started in.", "ωB97M-V": 8.21, "PBE0-D3(BJ)": 8.16, "r²SCAN-D4": 8.11, "B2GP-PLYP-D3(BJ)": 8.44}], "agreement": {"margin": 0.05, "all methods": {"on_each_member's_sign": {"agree": 2, "disagree": 0}, "on_each_pair's_order": {"agree": 1, "disagree": 0}}, "PBE0-D3(BJ) against ωB97M-V": {"on_each_member's_sign": {"agree": 2, "disagree": 0}, "on_each_pair's_order": {"agree": 1, "disagree": 0}, "mean_difference": -0.05, "mean_absolute_difference_as_percent_of_the_mean_size": 0.6, "mean_absolute_difference_in_changes_between_members_as_percent_of_their_mean_size": 0.0}, "r²SCAN-D4 against ωB97M-V": {"on_each_member's_sign": {"agree": 2, "disagree": 0}, "on_each_pair's_order": {"agree": 1, "disagree": 0}, "mean_difference": 0.01, "mean_absolute_difference_as_percent_of_the_mean_size": 1.4, "mean_absolute_difference_in_changes_between_members_as_percent_of_their_mean_size": 34.4}, "B2GP-PLYP-D3(BJ) against ωB97M-V": {"on_each_member's_sign": {"agree": 2, "disagree": 0}, "on_each_pair's_order": {"agree": 1, "disagree": 0}, "mean_difference": 0.305, "mean_absolute_difference_as_percent_of_the_mean_size": 3.9, "mean_absolute_difference_in_changes_between_members_as_percent_of_their_mean_size": 23.4}}}, {"quantity": "the adiabatic ionisation energy, in eV", "methods_and_checks": ["Single points in PySCF, in a triple-zeta basis with diffuse functions (quadruple zeta for CCSD(T)), on ωB97X-D3(BJ) structures, with a shared spin–orbit shift and, unless the value is vertical, zero-point energy. A member may never have been made. Each ion has the lowest form that any start reached. Other isomers weren't searched for, and may lie lower. The check that follows covers only the members that are marked as within it. On 23 measured adiabatic ionisation energies of transition metals' compounds (small oxides, carbonyls, Cp compounds and three monofluorides), ωB97M-V is off by a mean of 0.22 eV (2.9%), which passes the limit of 5% that was set beforehand, as do its trends."], "members": [{"member": "FeCpMe(CO)2", "note": "In the reference determinant of B2GP-PLYP-D3(BJ), FeCpMe(CO)2⁺ is a mixture of spins (⟨S²⟩ is 0.96, against 0.75 for a pure doublet), which makes B2GP-PLYP-D3(BJ) less sure.", "ωB97M-V": 7.23, "PBE0-D3(BJ)": 7.28, "r²SCAN-D4": 7.52, "B2GP-PLYP-D3(BJ)": 7.91}, {"member": "RuCpMe(CO)2", "ωB97M-V": 7.7, "PBE0-D3(BJ)": 7.76, "r²SCAN-D4": 7.81, "B2GP-PLYP-D3(BJ)": 7.91}], "agreement": {"margin": 0.05, "all methods": {"on_each_member's_sign": {"agree": 2, "disagree": 0}, "on_each_pair's_order": {"agree": 0, "disagree": 0, "too_close_to_tell": 1}}, "PBE0-D3(BJ) against ωB97M-V": {"on_each_member's_sign": {"agree": 2, "disagree": 0}, "on_each_pair's_order": {"agree": 1, "disagree": 0}, "mean_difference": 0.055, "mean_absolute_difference_as_percent_of_the_mean_size": 0.7, "mean_absolute_difference_in_changes_between_members_as_percent_of_their_mean_size": 2.1}, "r²SCAN-D4 against ωB97M-V": {"on_each_member's_sign": {"agree": 2, "disagree": 0}, "on_each_pair's_order": {"agree": 1, "disagree": 0}, "mean_difference": 0.2, "mean_absolute_difference_as_percent_of_the_mean_size": 2.7, "mean_absolute_difference_in_changes_between_members_as_percent_of_their_mean_size": 38.3}, "B2GP-PLYP-D3(BJ) against ωB97M-V": {"on_each_member's_sign": {"agree": 2, "disagree": 0}, "on_each_pair's_order": {"agree": 0, "disagree": 0, "too_close_to_tell": 1}, "mean_difference": 0.445, "mean_absolute_difference_as_percent_of_the_mean_size": 6.0, "mean_absolute_difference_in_changes_between_members_as_percent_of_their_mean_size": 100.0}}}, {"quantity": "the adiabatic electron affinity, in eV", "methods_and_checks": ["Single points in PySCF, in a triple-zeta basis with diffuse functions (quadruple zeta for CCSD(T)), on ωB97X-D3(BJ) structures, with a shared spin–orbit shift and, unless the value is vertical, zero-point energy. A member may never have been made. Each ion has the lowest form that any start reached. Other isomers weren't searched for, and may lie lower. The check that follows covers only the members that are marked as within it. On 36 measured adiabatic electron affinities of transition metals' compounds (mostly oxides and carbonyls, with only two halides), ωB97M-V is off by a mean of 0.20 eV (9.8%), which passes the limit of 12% that was set beforehand, as do its trends."], "members": [{"member": "FeCpMe(CO)2", "note": "The double hybrid lies 0.66 eV outside the other functionals' range for this value. Either side may be wrong, as where one determinant describes a species badly. In the reference determinant of B2GP-PLYP-D3(BJ), FeCpMe(CO)2⁻ is a mixture of spins (⟨S²⟩ is 1.20, against 0.75 for a pure doublet), which makes B2GP-PLYP-D3(BJ) less sure.", "ωB97M-V": 0.22, "PBE0-D3(BJ)": 0.32, "r²SCAN-D4": 0.43, "B2GP-PLYP-D3(BJ)": -0.44}, {"member": "RuCpMe(CO)2", "ωB97M-V": 0.07, "PBE0-D3(BJ)": 0.18, "r²SCAN-D4": 0.36, "B2GP-PLYP-D3(BJ)": 0.1}], "agreement": {"margin": 0.05, "all methods": {"on_each_member's_sign": {"agree": 1, "disagree": 1}, "on_each_pair's_order": {"agree": 0, "disagree": 1}}, "PBE0-D3(BJ) against ωB97M-V": {"on_each_member's_sign": {"agree": 2, "disagree": 0}, "on_each_pair's_order": {"agree": 1, "disagree": 0}, "mean_difference": 0.105, "mean_absolute_difference_as_percent_of_the_mean_size": 72.4, "mean_absolute_difference_in_changes_between_members_as_percent_of_their_mean_size": 6.7}, "r²SCAN-D4 against ωB97M-V": {"on_each_member's_sign": {"agree": 2, "disagree": 0}, "on_each_pair's_order": {"agree": 1, "disagree": 0}, "mean_difference": 0.25, "mean_absolute_difference_as_percent_of_the_mean_size": 172.4, "mean_absolute_difference_in_changes_between_members_as_percent_of_their_mean_size": 53.3}, "B2GP-PLYP-D3(BJ) against ωB97M-V": {"on_each_member's_sign": {"agree": 1, "disagree": 1}, "on_each_pair's_order": {"agree": 0, "disagree": 1}, "mean_difference": -0.315, "mean_absolute_difference_as_percent_of_the_mean_size": 237.9, "mean_absolute_difference_in_changes_between_members_as_percent_of_their_mean_size": 460.0}}}, {"quantity": "the peak of the total cross section for ionisation by electrons, in Å²", "methods_and_checks": ["The binary-encounter-Bethe (BEB) model, on PySCF's Hartree–Fock orbitals with its threshold moved to DFT's ionisation energy, or on G₀W₀'s levels from ωB97X-D3(BJ). Both have core potentials beyond Ne. On 1 measured peak cross section of a transition metal's compound, BEB on Hartree–Fock's levels is off by 0.30 Å² (2.0%), but that is too few to judge."], "members": [{"member": "FeCpMe(CO)2", "BEB on Hartree–Fock's levels": 21.3, "BEB on G₀W₀'s levels": 24.8}, {"member": "RuCpMe(CO)2", "BEB on Hartree–Fock's levels": 23.2, "BEB on G₀W₀'s levels": 27.4}], "agreement": {"BEB on G₀W₀'s levels against BEB on Hartree–Fock's levels": {"on_each_member's_sign": {"agree": 2, "disagree": 0}, "on_each_pair's_order": {"agree": 1, "disagree": 0}, "mean_difference": 3.85, "mean_absolute_difference_as_percent_of_the_mean_size": 17.3, "mean_absolute_difference_in_changes_between_members_as_percent_of_their_mean_size": 36.8}}}, {"quantity": "the mean static electronic polarisability, in Å³", "methods_and_checks": ["ωB97M-V without its VV10 term, in PySCF, with all electrons in x2c-TZVPPall and diffuse functions. The polarisability is the electronic part alone, from the dipole in small static fields. The check that follows covers only the members that are marked as within it. On 16 measured polarisabilities (of hydrides, halides, three metallocenes and OsO4), ωB97M-V is off by a mean of 0.31 Å³ (3.6%), which passes the limit of 6% that was set beforehand, as do its trends."], "members": [{"member": "FeCpMe(CO)2", "ωB97M-V": 17.7}, {"member": "RuCpMe(CO)2", "ωB97M-V": 19.0}]}]}